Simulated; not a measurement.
{"formula": "KEuCu2F8", "space_group": "I422", "property": "magnetic ground state among collinear orders", "method": {"name": "r²SCAN", "program": "dft", "known_error": "On compounds whose moments are Eu's in our tests, it told rightly whether a magnet has a net moment or is an antiferromagnet in 40 of 65, gave a net moment to 25 of the 51 antiferromagnets, and gave moments to all 6 that have no magnetic order. Its competing phases and elements may have used any of our builds. Put on one zero, their energies agreed within 0.13 meV per atom in nine of ten, but about one magnetic run in fifty ended in another state."}, "notes": ["The moments are spins alone, and a site's is that within a sphere whose radius is about 0.4 of its atom's shortest bond.", "r²SCAN puts Eu's filled 4f levels too high, which narrows the gap of a compound of divalent Eu or closes it, and its volume can be 5% too small. It also binds trivalent Eu too weakly, by about 0.6 eV for each Eu atom beyond its usual error, in our test against measurement.", "Beside the open 4f shell of trivalent Ce, Eu or Yb, the gap in r²SCAN usually opens at the 4f levels, and was 4 to 8 times too narrow in our tests on five oxides."], "caution": "Some of these results are doubtful; see the notes after them.", "values": {"magnetic_order": "ferromagnetic", "kind_of_order_is_decided_in_this_method": true, "net_moment_μB_per_formula_unit": 8.0, "magnetisation_T": 0.56, "site_moments_μB": {"Eu": 5.96, "Cu": 0.75, "F": 0.05}, "list_of_orders": [{"order": "parallel spins", "energy_meV_per_magnetic_atom": 0}, {"order": "spins opposed in half of the Cu–Cu pairs at 4.01 Å, half at 5.20 Å and half at 5.67 Å", "energy_meV_per_magnetic_atom": 3.4}, {"order": "spins opposed in half of the Cu–Cu pairs at 4.01 Å, none at 5.20 Å and half at 5.67 Å", "energy_meV_per_magnetic_atom": 3.4}, {"order": "spins opposed in half of the Cu–Cu pairs at 4.01 Å, all at 5.20 Å and all at 5.67 Å", "energy_meV_per_magnetic_atom": 6.8}, {"order": "spins opposed in all of the Cu–Cu pairs at 4.01 Å, none at 5.20 Å and none at 5.67 Å", "energy_meV_per_magnetic_atom": 7.6}, {"order": "Cu opposed to Eu", "energy_meV_per_magnetic_atom": 15.4}]}, "structure": {"cell": {"a": 5.669, "c": 10.39}, "sites": [["K", "2a", 0, 0, 0], ["Eu", "2b", 0, 0, 0.5], ["Cu", "4d", 0, 0.5, 0.25], ["F", "16k", 0.1475, 0.3091, 0.6252]], "relaxed_in": "r²SCAN", "starting_structure": "a calculated one, made by putting other elements into a structure from the Materials Project or the Crystallography Open Database and relaxing it with the learned potential PET-OMat"}, "ground_state": {"method": "r²SCAN", "program": "dft", "energy_above_hull_meV_per_atom": 16}, "notes_on_the_results": {"notes": ["By their coarse meshes of k-points, the list's energies can be several meV off.", "Its Eu has a moment of about 6 μB, which marks it as trivalent, or nearly so. The real trivalent ion has no moment in its ground state, since its orbital moment, which is left out here, cancels its spin. r²SCAN also puts its one empty majority-spin 4f level at or just above the Fermi level, which closes any real gap or makes it far too narrow.", "This is the lowest state found from ten collinear starts. The list's distances and energies, per Eu or Cu atom, are from rougher runs with fewer k-points, on the structure relaxed from parallel spins. With the full k-points, and relaxed only where that promised a gain, the best other state lies 3.4 meV per Eu or Cu atom higher. The list leaves out further states, from +7.0 up."]}}